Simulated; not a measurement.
{"formula": "SbTeBr", "space_group": "P3m1", "property": "band gap", "method": {"name": "HSE06, without phonons or spin–orbit coupling, but for the values that name the coupling", "program": "dft", "known_error": "In our tests on 150 semiconductors to which it gave 1 to 4 eV, HSE06 missed the measured gap by 0.3 eV on average, and was up to about 1 eV too narrow in ionic ones."}, "notes": ["The change that spin–orbit coupling makes to the gap is from HSE06 made self-consistent with it.", "In our tests on 16 gaps under 4 eV, HSE06 with the coupling was 0.2 eV narrower than measured on average, and it can be 1 eV narrower in an ionic crystal."], "structure": {"cell": {"a": 4.18, "c": 6.572}, "sites": [["Sb", "1a", 0, 0, 0], ["Te", "1b", "1/3", "2/3", 0.2598], ["Br", "1c", "2/3", "1/3", 0.7159]], "relaxed_in": "r²SCAN+rVV10", "starting_structure": "a calculated one, made by putting other elements into a structure from the Materials Project or the Crystallography Open Database and relaxing it with the learned potential PET-OMat"}, "values": {"band_gap_eV": 1.26, "gap_type": "direct", "valence_top_at": "A", "conduction_bottom_at": "A", "least_direct_gap_eV": 1.26, "band_gap_with_spin_orbit_eV": 0.96, "gap_type_with_spin_orbit": "indirect", "least_direct_gap_with_spin_orbit_eV": 1.0}, "ground_state": {"method": "r²SCAN+rVV10", "program": "dft", "energy_above_hull_meV_per_atom": 0, "band_gap_eV": 0.99, "band_gap_with_spin_orbit_eV": 0.72, "magnetic_order": "none"}, "run_times": {"this_property": ["HSE06 single point with band energies, 2 runs (3 atoms): 9 s (48 k-points, bands at 2 k-points) and 21 s (196 k-points, bands at 3 k-points) on 16 vCPUs (AMD EPYC).", "HSE06+SOC single point with band energies (3 atoms, 48 k-points, bands at 2 k-points): 40 s on 16 vCPUs (AMD EPYC).", "Together these used 19 vCPU-minutes."]}}